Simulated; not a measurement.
{"material": "P6₃/mmc Ti₃Al(0001) on P6₃/mmc Ti₃SiC₂(0001)", "family": "joints between two conductors", "design": {"substrate": "Ti3SiC2", "film": "Ti3Al", "fit": 1}, "method": "One abrupt interface between two stoichiometric slabs in vacuum, at 0 K, with the film strained to the substrate. Indices are on the axes of each space group's standard setting. Each crystal was relaxed beforehand in r²SCAN+rVV10 in VASP. The learned potential PET-MAD ranked its faces and endings, and with D3 chose the arrangement, and but for magnetic metals and some other magnets set the film's thinning and inner displacements and each slab's far face, which DFT holds as they are. r²SCAN+rVV10 in our DFT code (PAW, 480 eV, dipole correction) relaxed up to 6 Å on each side of the interface, and the same atoms of each slab alone, for up to three pairs of endings. The values are those of the pair with the highest work of separation less the cost of its two cuts, which is the potential's less what the bare slabs gain in DFT.", "check_against_measurements": {"summary": "The works were compared with published values for 30 pairs. The 6 pairs of solid elements, whose values rest on estimated surface energies, were 0.27 J/m² off (root mean square), but the 24 of a metal on a carbide, nitride or boride, mostly measured as liquid drops and then raised by 28% (the median by which the solid metals' calculated surface energies exceed their liquids' measured surface tensions), were 1.3 J/m² too high on average, and their differences hardly beat predicting none (1.15 against 1.26 J/m²). The work functions of 41 faces, nearly all of elements, were 0.31 eV off, and 0.11 eV too low on average. Works between other compounds, and the distance, are unchecked. About a fifth of the library was added after this comparison: most of its magnets, ordered alloys and semimetals, every crystal of over 24 atoms, and those with Pr, Nd or a noble gas.", "properties": {"work of separation": {"bar": "missed, with an error in a change of 1.18 J/m², against a bar of 0.45 and 1.44 for predicting no change", "least_change_taken_as_resolved": "1.45 J/m²"}, "contact potential": {"bar": "missed, with an error in a change of 0.41 eV, against a bar of 0.30 and 0.82 for predicting no change", "least_change_taken_as_resolved": "0.45 eV"}}}, "warnings": ["Nothing tests how far the two crystals would react in time, or whether this interface could be grown. Other faces, endings or oxygen contents can give very different values."], "caution": "Some of these results are doubtful; see the notes after them.", "substrate": {"formula": "Ti3SiC2", "space_group": "P6_3/mmc", "lattice_lengths_A": [3.066, 3.066, 17.651], "face": "(0001)", "cells_in_the_ending": 1, "outer_planes_before_relaxing": "Si, Ti at 2.0 Å", "on_the_relaxed_bare_face": "each element's outermost atom lies at a depth of 0.0 Å for Si, 2.4 Å for Ti and 3.4 Å for C", "bare_work_function_eV": 4.92}, "film": {"formula": "Ti3Al", "space_group": "P6_3/mmc", "lattice_lengths_A": [5.74, 5.74, 4.624], "face": "(0001)", "cells_in_the_ending": 1, "outer_planes_before_relaxing": "Ti₃Al, Ti₃Al at 2.3 Å", "on_the_relaxed_bare_face": "each element's outermost atom lies at a depth of 0.0 Å for Al and 0.1 Å for Ti", "note": "The lattice lengths are the unstrained crystal's, and the bare levels the strained film's.", "bare_work_function_eV": 4.44}, "fit": "4 cells of Ti₃Al(0001) on 13 of Ti₃SiC₂(0001), with [2-1-10] along [7-5-20], in 105.8 Å² and 236 atoms; the film is strained by −3.7% and −3.7% in the plane and +2.0% along its normal", "values": {"work_of_separation_J_per_m2": 4.29, "shortest_distance_across_A": 2.4, "contact_potential_eV": -0.48}, "standard_errors": {"work_of_separation_J_per_m2": 0.02, "contact_potential_eV": 0.05, "shortest_distance_across_A": 0.15}, "definitions": {"work_of_separation_J_per_m2": "The energy to part the interface into two relaxed slabs, with the film still strained.", "shortest_distance_across_A": "The shortest distance between an atom of the substrate and one of the film.", "contact_potential_eV": "The film's work function less the substrate's, on the bare faces that join.", "standard_errors": "Rough allowances for tied endings, a field in a slab, charge in r²SCAN's bands or a semimetal's gap on the k-mesh. They aren't statistical, and leave out the method's own error."}, "search": ["the learned potential PET-MAD, with D3's dispersion, relaxed 32 placings of 2 pairs of endings, and has a work of separation of 4.54 J/m² for this one", "Ti₃SiC₂ ends, before relaxing and in one cell of its face, in Si, Ti at 2.0 Å", "Ti₃Al ends, before relaxing and in one cell of its face, in Ti₃Al, Ti₃Al at 2.3 Å"], "other_endings": ["in the same DFT with Ti₃SiC₂ ending in Ti, C at 1.1 Å, Ti at 2.4 Å, which ranks 0.22 J/m² behind: contact potential −0.39 eV and work of separation 4.34 J/m², with a bare work function of 4.83 eV for Ti₃SiC₂ and Ti–Ti nearest across (its joined cell's furthest atom, of Al, moved 0.16 Å)", "another pair of endings ties with the first, in this ranking or in the potential's alone, so its values could have come first"], "bonding": "shortest distance across 2.40 Å (Al–Si, the film's atom first); contacts within 1.17 times their covalent radii and 0.7 Å of both atoms' shortest: Al–Si 6.6 per nm² at 2.40–2.67 Å, Ti–Si 33.1 per nm² at 2.49–3.06 Å", "structure": {"cell_A": [[-3.066, 10.621, 0.0], [-7.665, -7.966, 0.0], [0.0, 0.0, 40.32]], "symbols": "Ti C Ti C Ti Si Ti C Ti C Ti Si Ti C Ti C Ti Si Ti C Ti C Ti Si Ti C Ti C Ti Si Ti C Ti C Ti Si Ti C Ti C Ti Si Ti C Ti C Ti Si Ti C Ti C Ti Si Ti C Ti C Ti Si Ti C Ti C Ti Si Ti C Ti C Ti Si Ti C Ti C Ti Si Ti C Ti C Ti Si Ti C Ti C Ti Si Ti C Ti C Ti Si Ti C Ti C Ti Si Ti C Ti C Ti Si Ti C Ti C Ti Si Ti C Ti C Ti Si Ti C Ti C Ti Si Ti C Ti C Ti Si Ti C Ti C Ti Si Ti C Ti C Ti Si Ti C Ti C Ti Si Ti C Ti C Ti Si Ti Ti Ti Al Ti Ti Ti Al Ti Ti Ti Al Ti Ti Ti Al Ti Ti Ti Al Ti Ti Ti Al Ti Ti Ti Al Ti Ti Ti Al Ti Ti Ti Al Ti Ti Ti Al Ti Ti Ti Al Ti Ti Ti Al Ti Ti Ti Al Ti Ti Ti Al Ti Ti Ti Al Ti Ti Ti Al Ti Ti Ti Al Ti Ti Ti Al Ti Ti Ti Al Ti Ti Ti Al", "substrate_atoms": 156, "positions_from_the_learned_potential_A": [[-4.6, -4.43, 6.6], [-6.13, -3.54, 7.64], [-6.13, -5.31, 8.96], [-4.6, -4.43, 10.23], [-6.13, -3.54, 11.33], [-6.13, -5.31, 13.36], [-6.13, -3.54, 15.38], [-4.6, -4.43, 16.49], [-6.15, -5.31, 17.78], [-6.15, -3.54, 19.03], [-4.56, -4.37, 20.08], [-5.95, -4.72, 22.18], [-6.13, -1.77, 6.6], [-7.67, -0.89, 7.64], [-7.67, -2.65, 8.96], [-6.13, -1.77, 10.23], [-7.67, -0.89, 11.33], [-7.67, -2.66, 13.36], [-7.67, -0.89, 15.38], [-6.13, -1.77, 16.49], [-7.68, -2.65, 17.78], [-7.69, -0.87, 19.09], [-6.11, -1.8, 20.11], [-7.66, -2.42, 22.16], [-7.67, 0.88, 6.6], [-9.2, 1.77, 7.64], [-9.2, 0.0, 8.96], [-7.67, 0.88, 10.23], [-9.2, 1.77, 11.33], [-9.2, 0.0, 13.36], [-9.2, 1.77, 15.38], [-7.67, 0.89, 16.49], [-9.19, 0.01, 17.8], [-9.17, 1.79, 19.11], [-7.67, 0.89, 20.27], [-9.27, -0.09, 22.27], [-3.07, -1.77, 6.6], [-4.6, -0.89, 7.64], [-4.6, -2.65, 8.96], [-3.07, -1.77, 10.23], [-4.6, -0.89, 11.33], [-4.6, -2.66, 13.36], [-4.6, -0.89, 15.38], [-3.07, -1.77, 16.49], [-4.59, -2.64, 17.76], [-4.57, -0.9, 19.05], [-3.01, -1.78, 20.19], [-4.47, -2.65, 22.22], [-4.6, 0.88, 6.6], [-6.13, 1.77, 7.64], [-6.13, 0.0, 8.96], [-4.6, 0.88, 10.23], [-6.13, 1.77, 11.33], [-6.13, 0.0, 13.36], [-6.13, 1.77, 15.38], [-4.6, 0.89, 16.49], [-6.15, -0.0, 17.78], [-6.15, 1.74, 19.07], [-4.63, 0.85, 20.14], [-5.87, -0.43, 22.21], [-6.13, 3.54, 6.6], [-7.67, 4.42, 7.64], [-7.67, 2.66, 8.96], [-6.13, 3.54, 10.23], [-7.67, 4.43, 11.33], [-7.67, 2.66, 13.36], [-7.67, 4.43, 15.38], [-6.13, 3.54, 16.49], [-7.67, 2.64, 17.79], [-7.66, 4.45, 19.03], [-6.13, 3.55, 20.11], [-7.42, 2.87, 22.24], [-1.54, 0.88, 6.6], [-3.07, 1.77, 7.64], [-3.07, 0.0, 8.96], [-1.53, 0.88, 10.23], [-3.07, 1.77, 11.33], [-3.07, 0.0, 13.36], [-3.07, 1.77, 15.38], [-1.53, 0.89, 16.49], [-3.05, -0.01, 17.79], [-3.07, 1.72, 19.04], [-1.54, 0.9, 20.22], [-1.59, -0.83, 22.19], [-3.07, 3.54, 6.6], [-4.6, 4.42, 7.64], [-4.6, 2.66, 8.96], [-3.07, 3.54, 10.23], [-4.6, 4.43, 11.33], [-4.6, 2.66, 13.36], [-4.6, 4.43, 15.38], [-3.07, 3.54, 16.49], [-4.62, 2.63, 17.74], [-4.62, 4.41, 18.95], [-3.14, 3.51, 20.03], [-4.69, 2.49, 22.1], [-4.6, 6.2, 6.6], [-6.13, 7.08, 7.64], [-6.13, 5.31, 8.96], [-4.6, 6.19, 10.23], [-6.13, 7.08, 11.33], [-6.13, 5.31, 13.36], [-6.13, 7.08, 15.38], [-4.6, 6.2, 16.49], [-6.14, 5.31, 17.74], [-6.11, 7.11, 19.02], [-4.63, 6.13, 20.08], [-6.34, 5.25, 22.19], [-9.2, 3.54, 6.6], [-7.67, -6.2, 7.64], [-0.0, 0.0, 8.96], [-9.2, 3.54, 10.23], [-7.67, -6.2, 11.33], [0.0, 0.0, 13.36], [-7.67, -6.2, 15.38], [-9.2, 3.54, 16.49], [-10.72, 2.66, 17.81], [-7.67, -6.18, 19.14], [-9.14, 3.63, 20.19], [-10.02, 2.47, 22.27], [-7.67, -4.43, 6.6], [-1.53, 4.42, 7.64], [-1.54, 2.66, 8.96], [-7.67, -4.43, 10.23], [-1.53, 4.43, 11.33], [-1.53, 2.66, 13.36], [-1.53, 4.43, 15.38], [-7.67, -4.43, 16.49], [-1.52, 2.64, 17.78], [-1.55, 4.43, 19.06], [-7.7, -4.37, 20.21], [-2.09, 2.8, 22.24], [-9.2, -1.77, 6.6], [-3.07, 7.08, 7.64], [-3.07, 5.31, 8.96], [-9.2, -1.77, 10.23], [-3.07, 7.08, 11.33], [-3.07, 5.31, 13.36], [-3.07, 7.08, 15.38], [-9.2, -1.77, 16.49], [-3.06, 5.32, 17.75], [-3.07, 7.07, 19.05], [-9.25, -1.79, 20.18], [-3.71, 4.8, 22.16], [-3.07, 8.85, 6.6], [-1.53, -0.89, 7.64], [-4.6, 7.97, 8.96], [-3.07, 8.85, 10.23], [-1.53, -0.89, 11.33], [-4.6, 7.97, 13.36], [-1.53, -0.89, 15.38], [-3.07, 8.85, 16.49], [-4.58, 7.98, 17.78], [-1.51, -0.87, 19.05], [-3.06, 8.84, 20.2], [-4.15, 7.42, 22.24], [-1.95, 5.13, 33.62], [-7.79, -0.94, 33.62], [-7.06, -3.47, 33.62], [-2.79, 7.76, 33.72], [-8.94, 0.24, 31.33], [-3.16, 6.24, 31.33], [-3.92, 8.86, 31.33], [-8.15, -2.41, 31.29], [-1.99, 5.12, 28.96], [-7.78, -0.89, 28.96], [-7.03, -3.5, 28.96], [-2.79, 7.76, 28.96], [-8.97, 0.21, 26.65], [-3.15, 6.18, 26.6], [-3.94, 8.8, 26.66], [-8.13, -2.42, 26.58], [-1.88, 5.13, 24.05], [-7.73, -0.84, 24.26], [-6.97, -3.59, 24.3], [-2.83, 7.74, 24.45], [-0.42, -0.18, 33.62], [-6.26, -6.25, 33.62], [-8.59, 1.84, 33.62], [-1.26, 2.45, 33.72], [-7.4, -5.08, 31.33], [-1.63, 0.93, 31.33], [-2.38, 3.55, 31.33], [-9.68, 2.9, 31.29], [-0.46, -0.19, 28.96], [-6.24, -6.21, 28.96], [-8.56, 1.81, 28.96], [-1.25, 2.45, 28.96], [-7.37, -5.12, 26.6], [-1.68, 0.95, 26.63], [-2.34, 3.59, 26.64], [-9.69, 2.87, 26.62], [-0.56, -0.23, 24.45], [-6.22, -6.39, 24.13], [-8.53, 1.69, 24.27], [-1.23, 2.38, 24.45], [-5.79, 1.14, 33.62], [-3.96, 3.04, 33.62], [-3.23, 0.51, 33.62], [-6.62, 3.78, 33.72], [-5.1, 4.22, 31.33], [-7.0, 2.26, 31.33], [-7.75, 4.88, 31.33], [-4.32, 1.57, 31.29], [-5.82, 1.14, 28.96], [-3.94, 3.09, 28.96], [-3.19, 0.48, 28.96], [-6.62, 3.78, 28.96], [-5.13, 4.21, 26.64], [-6.99, 2.24, 26.62], [-7.78, 4.87, 26.6], [-4.32, 1.59, 26.57], [-5.81, 1.21, 24.15], [-3.81, 3.2, 24.34], [-3.32, 0.55, 23.28], [-6.56, 3.8, 24.41], [-4.25, -4.17, 33.62], [-2.43, -2.27, 33.62], [-4.76, 5.82, 33.62], [-5.09, -1.53, 33.72], [-3.57, -1.09, 31.33], [-5.46, -3.06, 31.33], [-6.22, -0.43, 31.33], [-5.85, 6.88, 31.29], [-4.29, -4.17, 28.96], [-2.41, -2.22, 28.96], [-4.73, 5.79, 28.96], [-5.09, -1.53, 28.96], [-3.55, -1.04, 26.57], [-5.44, -2.99, 26.62], [-6.25, -0.39, 26.63], [-5.87, 6.88, 26.6], [-4.37, -4.2, 24.29], [-2.48, -2.18, 24.2], [-4.73, 5.82, 24.27], [-5.08, -1.44, 24.42]], "relaxed_positions_A": [[-4.6, -4.43, 6.6], [-6.13, -3.54, 7.64], [-6.13, -5.31, 8.96], [-4.6, -4.43, 10.23], [-6.13, -3.54, 11.33], [-6.13, -5.31, 13.36], [-6.13, -3.54, 15.38], [-4.6, -4.43, 16.49], [-6.14, -5.3, 17.76], [-6.15, -3.54, 19.02], [-4.57, -4.38, 20.08], [-5.98, -4.55, 22.21], [-6.13, -1.77, 6.6], [-7.67, -0.89, 7.64], [-7.67, -2.65, 8.96], [-6.13, -1.77, 10.23], [-7.67, -0.89, 11.33], [-7.67, -2.66, 13.36], [-7.67, -0.89, 15.38], [-6.13, -1.77, 16.49], [-7.67, -2.65, 17.76], [-7.68, -0.88, 19.08], [-6.1, -1.8, 20.13], [-7.73, -2.45, 22.18], [-7.67, 0.88, 6.6], [-9.2, 1.77, 7.64], [-9.2, 0.0, 8.96], [-7.67, 0.88, 10.23], [-9.2, 1.77, 11.33], [-9.2, 0.0, 13.36], [-9.2, 1.77, 15.38], [-7.67, 0.89, 16.49], [-9.2, 0.01, 17.78], [-9.18, 1.78, 19.08], [-7.67, 0.88, 20.23], [-9.32, -0.02, 22.27], [-3.07, -1.77, 6.6], [-4.6, -0.89, 7.64], [-4.6, -2.65, 8.96], [-3.07, -1.77, 10.23], [-4.6, -0.89, 11.33], [-4.6, -2.66, 13.36], [-4.6, -0.89, 15.38], [-3.07, -1.77, 16.49], [-4.59, -2.65, 17.75], [-4.58, -0.9, 19.05], [-3.01, -1.78, 20.15], [-4.38, -2.58, 22.22], [-4.6, 0.88, 6.6], [-6.13, 1.77, 7.64], [-6.13, 0.0, 8.96], [-4.6, 0.88, 10.23], [-6.13, 1.77, 11.33], [-6.13, 0.0, 13.36], [-6.13, 1.77, 15.38], [-4.6, 0.89, 16.49], [-6.14, -0.01, 17.77], [-6.14, 1.75, 19.06], [-4.63, 0.86, 20.13], [-5.91, -0.43, 22.25], [-6.13, 3.54, 6.6], [-7.67, 4.42, 7.64], [-7.67, 2.66, 8.96], [-6.13, 3.54, 10.23], [-7.67, 4.43, 11.33], [-7.67, 2.66, 13.36], [-7.67, 4.43, 15.38], [-6.13, 3.54, 16.49], [-7.67, 2.65, 17.77], [-7.66, 4.44, 19.03], [-6.13, 3.55, 20.12], [-7.43, 2.86, 22.23], [-1.54, 0.88, 6.6], [-3.07, 1.77, 7.64], [-3.07, 0.0, 8.96], [-1.53, 0.88, 10.23], [-3.07, 1.77, 11.33], [-3.07, 0.0, 13.36], [-3.07, 1.77, 15.38], [-1.53, 0.89, 16.49], [-3.05, -0.01, 17.77], [-3.06, 1.73, 19.05], [-1.53, 0.88, 20.21], [-1.66, -0.82, 22.21], [-3.07, 3.54, 6.6], [-4.6, 4.42, 7.64], [-4.6, 2.66, 8.96], [-3.07, 3.54, 10.23], [-4.6, 4.43, 11.33], [-4.6, 2.66, 13.36], [-4.6, 4.43, 15.38], [-3.07, 3.54, 16.49], [-4.61, 2.63, 17.74], [-4.61, 4.41, 18.98], [-3.12, 3.51, 20.07], [-4.71, 2.47, 22.11], [-4.6, 6.2, 6.6], [-6.13, 7.08, 7.64], [-6.13, 5.31, 8.96], [-4.6, 6.19, 10.23], [-6.13, 7.08, 11.33], [-6.13, 5.31, 13.36], [-6.13, 7.08, 15.38], [-4.6, 6.2, 16.49], [-6.13, 5.31, 17.74], [-6.11, 7.1, 19.02], [-4.62, 6.14, 20.09], [-6.39, 5.26, 22.2], [-9.2, 3.54, 6.6], [-7.67, -6.2, 7.64], [-0.0, 0.0, 8.96], [-9.2, 3.54, 10.23], [-7.67, -6.2, 11.33], [0.0, 0.0, 13.36], [-7.67, -6.2, 15.38], [-9.2, 3.54, 16.49], [-10.72, 2.66, 17.79], [-7.66, -6.18, 19.12], [-9.15, 3.59, 20.15], [-10.07, 2.56, 22.26], [-7.67, -4.43, 6.6], [-1.53, 4.42, 7.64], [-1.54, 2.66, 8.96], [-7.67, -4.43, 10.23], [-1.53, 4.43, 11.33], [-1.53, 2.66, 13.36], [-1.53, 4.43, 15.38], [-7.67, -4.43, 16.49], [-1.53, 2.65, 17.77], [-1.54, 4.43, 19.06], [-7.68, -4.37, 20.19], [-2.03, 2.85, 22.29], [-9.2, -1.77, 6.6], [-3.07, 7.08, 7.64], [-3.07, 5.31, 8.96], [-9.2, -1.77, 10.23], [-3.07, 7.08, 11.33], [-3.07, 5.31, 13.36], [-3.07, 7.08, 15.38], [-9.2, -1.77, 16.49], [-3.06, 5.31, 17.75], [-3.07, 7.07, 19.05], [-9.22, -1.77, 20.15], [-3.71, 4.8, 22.19], [-3.07, 8.85, 6.6], [-1.53, -0.89, 7.64], [-4.6, 7.97, 8.96], [-3.07, 8.85, 10.23], [-1.53, -0.89, 11.33], [-4.6, 7.97, 13.36], [-1.53, -0.89, 15.38], [-3.07, 8.85, 16.49], [-4.59, 7.98, 17.76], [-1.51, -0.87, 19.04], [-3.06, 8.84, 20.19], [-4.19, 7.47, 22.25], [-1.98, 5.14, 33.67], [-7.82, -0.92, 33.68], [-7.08, -3.46, 33.68], [-2.82, 7.78, 33.78], [-8.96, 0.25, 31.39], [-3.19, 6.26, 31.39], [-3.94, 8.88, 31.39], [-8.17, -2.4, 31.35], [-2.01, 5.14, 29.02], [-7.8, -0.88, 29.02], [-7.05, -3.48, 29.02], [-2.81, 7.78, 29.01], [-8.98, 0.25, 26.68], [-3.18, 6.21, 26.66], [-3.96, 8.82, 26.7], [-8.17, -2.4, 26.66], [-1.97, 5.13, 24.19], [-7.79, -0.86, 24.31], [-7.04, -3.57, 24.36], [-2.85, 7.75, 24.48], [-0.44, -0.17, 33.67], [-6.28, -6.23, 33.68], [-8.62, 1.85, 33.68], [-1.28, 2.47, 33.78], [-7.43, -5.06, 31.39], [-1.65, 0.95, 31.39], [-2.41, 3.57, 31.39], [-9.71, 2.91, 31.35], [-0.48, -0.17, 29.02], [-6.27, -6.19, 29.02], [-8.58, 1.83, 29.02], [-1.28, 2.47, 29.01], [-7.4, -5.11, 26.66], [-1.71, 0.94, 26.68], [-2.37, 3.6, 26.71], [-9.71, 2.9, 26.67], [-0.57, -0.21, 24.46], [-6.25, -6.32, 24.17], [-8.56, 1.74, 24.31], [-1.26, 2.4, 24.52], [-5.81, 1.16, 33.67], [-3.98, 3.06, 33.68], [-3.25, 0.53, 33.68], [-6.65, 3.8, 33.78], [-5.13, 4.24, 31.39], [-7.02, 2.27, 31.39], [-7.77, 4.89, 31.39], [-4.34, 1.59, 31.35], [-5.85, 1.16, 29.02], [-3.97, 3.11, 29.02], [-3.22, 0.5, 29.02], [-6.64, 3.8, 29.01], [-5.13, 4.24, 26.65], [-7.01, 2.26, 26.66], [-7.8, 4.9, 26.63], [-4.35, 1.6, 26.63], [-5.84, 1.22, 24.24], [-3.85, 3.17, 24.36], [-3.35, 0.6, 23.36], [-6.61, 3.83, 24.43], [-4.28, -4.15, 33.67], [-2.45, -2.25, 33.68], [-4.78, 5.84, 33.68], [-5.12, -1.52, 33.78], [-3.59, -1.07, 31.39], [-5.49, -3.04, 31.39], [-6.24, -0.42, 31.39], [-5.87, 6.9, 31.35], [-4.31, -4.16, 29.02], [-2.43, -2.2, 29.02], [-4.75, 5.81, 29.02], [-5.11, -1.51, 29.01], [-3.57, -1.03, 26.62], [-5.46, -2.99, 26.66], [-6.29, -0.38, 26.69], [-5.89, 6.9, 26.65], [-4.38, -4.16, 24.32], [-2.49, -2.14, 24.25], [-4.77, 5.85, 24.29], [-5.11, -1.43, 24.45]], "largest_force_eV_per_A": 0.043}, "notes_on_the_results": {"warnings": ["The joined cell has rearranged, moving an atom of Si in Ti₃SiC₂ by 1.6 Å, and another search could end elsewhere.", "Alone, the slab of Ti₃SiC₂ has rearranged, moving an atom of Si by 2.6 Å. Its bare levels are that slab's, and the work is measured against it."]}, "run_times": ["structure search with the learned potential PET-MAD and D3 (236 atoms): 417 s on 16 vCPUs (Intel Xeon).", "r²SCAN+rVV10 relaxation of a slab in our DFT code, 5 runs (80 to 236 atoms): 143 to 1,102 s each on 16 vCPUs (Intel Xeon).", "r²SCAN+rVV10 single point of a slab in our DFT code, 2 runs (236 atoms): 441 to 567 s each on 60 vCPUs (Intel Xeon).", "r²SCAN+rVV10 single point of a slab in our DFT code, 3 runs (80 to 156 atoms): 191 to 317 s each on 16 vCPUs (Intel Xeon)."]}